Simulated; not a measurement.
{"formula": "KHgFe2I8", "space_group": "P-1", "property": "relaxed structure and formation energy", "method": {"name": "r²SCAN+U+rVV10 (U = 2.5 eV on Fe)", "program": "dft", "known_error": "On oxides and halides with a U in our tests, it missed measured formation enthalpies by 0.03 eV per atom and volumes by 2% on average. Its competing phases and elements may have used any of our builds. Put on one zero, their energies agreed within 0.13 meV per atom in nine of ten, but about one magnetic run in fifty ended in another state."}, "notes": ["A learned potential took the relaxation's first steps, and DFT finished it. No distortion of lower symmetry was looked for, except any that an order of spins or orbitals brings, so the crystal may be unstable against one.", "The values with spin–orbit coupling rest on a further run, with no atom moved and the spins started along c. All the others leave it out.", "The hull is built from a list of measured and predicted phases of these elements, in the same method. Most of those were relaxed by a learned potential and then loosely by DFT, which in a few left the potential's cell as it was.", "The energies of the metals with a U, and of O₂, F₂ and Cl₂, each have a shift that is fitted to measured formation enthalpies.", "The states at the Fermi level are averaged over about 0.1 eV.", "A label such as I1 counts that element's sites, in the structure's order.", "The formation energy is relative to bcc K, solid Hg, Fe's fitted energy and solid I₂.", "Our list of phases has no other structure of this formula, so none was compared.", "r²SCAN+U+rVV10 can choose the wrong magnetic order, or give one to a crystal that really has none.", "With a U, an order of the d orbitals can distort a crystal far more than it really does."], "caution": "Some of these results are doubtful; see the notes after them.", "structure": {"cell": {"a": 6.991, "b": 7.246, "c": 10.378, "alpha": 89.92, "beta": 84.9, "gamma": 62.86}, "sites": [["K", "1a", 0, 0, 0], ["Hg", "1b", 0, 0, 0.5], ["Fe", "2i", 0.3295, 0.3218, 0.7505], ["I", "2i", 0.0282, 0.6778, 0.3113], ["I", "2i", 0.3201, 0.673, 0.6824], ["I", "2i", 0.3355, 0.3132, 0.9979], ["I", "2i", 0.3443, 0.0298, 0.3391]], "relaxed_in": "r²SCAN+U+rVV10 (U = 2.5 eV on Fe)", "before_relaxation": {"source": "a calculated one from the Alexandria database", "space_group": "P-3", "cell": {"a": 7.464, "c": 10.65}, "sites": [["K", "1a", 0, 0, 0], ["Hg", "1b", 0, 0, 0.5], ["Fe", "2d", "1/3", "2/3", 0.2436], ["I", "2d", "1/3", "2/3", 0.0047], ["I", "6g", 0.0086, 0.3362, 0.3179]]}}, "values": {"formation_energy_eV_per_atom": -0.482, "energy_above_hull_meV_per_atom": 103, "band_gap_eV": 0.0, "states_at_fermi_level_per_eV_per_atom": 0.34, "unenhanced_sommerfeld_coefficient_mJ_per_K2_per_mol_of_atoms": 0.81, "density_g_per_cm3": 4.87, "volume_Å3_per_atom": 38.79, "magnetic_order": "antiferromagnetic", "kind_of_order_is_decided_in_this_method": false, "net_moment_μB_per_formula_unit": 0.0, "formation_energy_with_spin_orbit_eV_per_atom": -0.473, "band_gap_with_spin_orbit_eV": 0.0, "states_at_fermi_level_with_spin_orbit_per_eV_per_atom": 0.36, "dimensions_of_bonding": 3, "is_polar": false, "nearest_neighbours_Å": {"Fe–I": 2.57, "Hg–I": 2.9, "K–I": 3.92}, "neighbours": {"K": "12 I at 3.92 to 4.50 Å [KI₁₂ cuboctahedron]", "Hg": "6 I (2 at 2.90, 2 at 2.97 and 2 at 3.18 Å) [HgI₆ octahedron, angles 86 to 94°]", "Fe": "4 I at 2.57 to 2.63 Å [FeI₄ tetrahedron, angles 105 to 120°]", "I1 and I2": "1 Fe at 2.61 to 2.63 Å, 1 Hg at 2.97 to 3.18 Å (Fe–I–Hg 119 to 127°) and 1 K at 3.92 to 3.95 Å", "I3": "1 Fe at 2.57 Å and 3 K (1 at 3.94, 1 at 4.14 and 1 at 4.43 Å)", "I4": "1 Fe at 2.62 Å, 1 Hg at 2.90 Å (Fe–I–Hg 116°) and 1 K at 4.50 Å"}, "lowest_mixture_of_other_formulas": [{"formula": "FeI2", "space_group": "C2/m", "share_of_atoms": 0.5, "formation_energy_eV_per_atom": -0.431, "structure_is_from": "the Materials Project"}, {"formula": "HgI2", "space_group": "Cmc2_1", "share_of_atoms": 0.167, "formation_energy_eV_per_atom": -0.332, "structure_is_from": "the Materials Project"}, {"formula": "KI3", "space_group": "Pnma", "share_of_atoms": 0.167, "formation_energy_eV_per_atom": -0.867, "structure_is_by_analogy": true}, {"formula": "K3Hg2I7", "space_group": "Pmc2_1", "share_of_atoms": 0.167, "formation_energy_eV_per_atom": -1.018, "structure_is_by_analogy": true}], "energy_above_that_mixture_meV_per_atom": 103}, "notes_on_the_results": {"notes": ["The crystal's relaxation began in space group P-3 with 12 atoms in the primitive cell, and didn't keep that symmetry.", "Through its 6 I, Hg shares corners with 6 Fe. Through its 4 I, Fe shares corners with 3 Hg. That count leaves out K.", "The magnetic order is undecided, since the states that were compared may fill their orbitals differently.", "Occupations of the d shells' natural orbitals, out of 1 for each spin, with U = 2.5 eV on Fe: Fe, majority 1.00 × 4, 0.99 and minority 0.78, 0.20, 0.13, 0.10, 0.07.", "The electrons with a U may settle in several states, and this is the lowest that a search found in this cell. The orbitals with a U have less symmetry than the starting structure, and the atoms were free to follow.", "Its Fermi level lies about 0.3 eV below a gap of about 1.0 eV, with 2 holes between them for every 24 atoms.", "The crystal comes out as a metal with its U, which suits insulators: a U favours moments, and an order of charges or orbitals that would open a gap can be missed."]}, "run_times": {"relaxation_and_ground_state": ["The learned potential PET-OMat, first guess at the structure, which DFT may not use (12 atoms): 9 s on 4 vCPUs (AMD EPYC).", "r²SCAN+U+rVV10 single point, 2 runs (12 atoms, 18 k-points, spin-polarised): 25 to 36 s each on 4 vCPUs (Intel Xeon).", "r²SCAN+U+rVV10 single point, 24 runs: from 13 s (12 atoms, 24 k-points, spin-polarised) to 87 s (24 atoms, 24 k-points, spin-polarised, light settings) on 16 vCPUs (Intel Xeon), summing to 15 min.", "r²SCAN+U+rVV10 search for the lowest filling of the orbitals, 2 runs (12 atoms, spin-polarised, light settings): 3.7 min (9 k-points) and 7.4 min (8 k-points) on 4 vCPUs (Intel Xeon).", "r²SCAN+U+rVV10 search for the lowest filling of the orbitals (24 atoms, 4 k-points, spin-polarised, light settings): 3.8 min on 16 vCPUs (Intel Xeon).", "r²SCAN+U+rVV10 relaxation, with its SCF unconverged, 3 runs (spin-polarised): from 4.6 min (12 atoms, 48 k-points, 1 step) to 31 min (24 atoms, 100 k-points) on 16 vCPUs (Intel Xeon), summing to 46 min.", "r²SCAN+U+rVV10 relaxation, 6 runs (spin-polarised): from 8.9 min (12 atoms, 81 k-points, 5 steps) to 56 min (12 atoms, 90 k-points, 23 steps) on 16 vCPUs (Intel Xeon), summing to 2.2 h.", "r²SCAN+U+rVV10 relaxation, 2 runs (24 atoms, spin-polarised): 95 min (100 k-points, 2 steps) and 2.9 h (48 k-points, 25 steps) on 32 vCPUs.", "r²SCAN+U+rVV10 single point, 3 runs (12 atoms): from 69 s (48 k-points, light settings) to 14 min (24 k-points, spin-polarised) on 4 vCPUs (Intel Xeon), summing to 19 min.", "r²SCAN+U+rVV10 single point, 11 runs (spin-polarised, light settings): from 31 s (12 atoms, 48 k-points) to 16 min (24 atoms, 32 k-points) on 16 vCPUs (Intel Xeon), summing to 62 min.", "r²SCAN+U+rVV10 relaxation, 6 runs (spin-polarised): from 68 s (12 atoms, 196 k-points, 2 steps) to 8.2 min (24 atoms, 112 k-points, 7 steps) on 16 vCPUs, summing to 21 min.", "r²SCAN+U+rVV10 single point with band energies (24 atoms, 100 k-points, bands at 172 k-points, spin-polarised): 8.0 min on 16 vCPUs (Intel Xeon).", "r²SCAN+U+rVV10 single point with density of states (24 atoms, 24 k-points, 192-point k-mesh for the density of states, spin-polarised): 2.9 min on 16 vCPUs (Intel Xeon).", "r²SCAN+U+rVV10+SOC single point with density of states (24 atoms, 24 k-points, 192-point k-mesh for the density of states): 12 min on 16 vCPUs (Intel Xeon).", "Together these used 227 vCPU-hours."]}}